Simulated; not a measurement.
{"formula": "Tc2Br3F3", "space_group": "P2/c", "property": "relaxed structure and formation energy", "method": {"name": "r²SCAN+rVV10", "program": "dft", "known_error": "On layered crystals in our tests, it missed measured formation enthalpies by 0.08 eV per atom and volumes by 1.9% on average; but in 131 F-rich crystals, r²SCAN+rVV10, mostly without a U, made every volume smaller than the measured one, by 6% on average. Its competing phases and elements may have used any of our builds. Put on one zero, their energies agreed within 0.13 meV per atom in nine of ten, but about one magnetic run in fifty ended in another state."}, "notes": ["DFT took every step of the relaxation. No distortion of lower symmetry was looked for, except any that an order of spins or orbitals brings, so the crystal may be unstable against one.", "The hull is built from a list of measured and predicted phases of these elements, in the same method. Most of those were relaxed by a learned potential and then loosely by DFT, which in a few left the potential's cell as it was.", "In our tests the cohesive energies of 22 transition metals missed by 0.4 eV per atom on average, and a compound carries its elements' errors in proportion.", "The density takes Tc's mass number as 98.", "A label such as Br1 counts that element's sites, in the structure's order.", "The formation energy is relative to hcp Tc, solid Br₂ and F₂ molecules.", "Our list of phases has no other structure of this formula, so none was compared.", "Technetium has no stable isotope, so this crystal is radioactive.", "Without a U, the gap in r²SCAN+rVV10 of a compound with moments on an open d shell can be several times too narrow.", "r²SCAN+rVV10 can choose the wrong magnetic order, or give one to a crystal that really has none."], "caution": "Some of these results are doubtful; see the notes after them.", "structure": {"cell": {"a": 4.548, "b": 7.898, "c": 10.865, "beta": 112.04}, "sites": [["Tc", "4g", 0.4145, 0.0873, 0.3301], ["Br", "2e", 0, 0.8507, 0.25], ["Br", "4g", 0.3298, 0.3426, 0.0637], ["F", "2e", 0, 0.2202, 0.25], ["F", "4g", 0.2984, 0.063, 0.5443]], "relaxed_in": "r²SCAN+rVV10", "before_relaxation": {"source": "a calculated one from the Alexandria database", "space_group": "P-1", "cell": {"a": 4.629, "b": 7.745, "c": 13.352, "alpha": 89.99, "beta": 89.91, "gamma": 73.21}, "sites": [["Tc", "2i", 0.0633, 0.057, 0.1897], ["Tc", "2i", 0.3841, 0.0574, 0.3106], ["Br", "2i", 0.0763, 0.3198, 0.0959], ["Br", "2i", 0.1171, 0.321, 0.4038], ["Br", "2i", 0.154, 0.1958, 0.7496], ["F", "2i", 0.2991, 0.8956, 0.0945], ["F", "2i", 0.3037, 0.8968, 0.4061], ["F", "2i", 0.3477, 0.795, 0.75]]}}, "values": {"formation_energy_eV_per_atom": -1.322, "energy_above_hull_meV_per_atom": 64, "cohesive_energy_eV_per_atom": 3.87, "band_gap_eV": 1.49, "gap_is_direct": false, "least_direct_gap_eV": 1.51, "density_g_per_cm3": 4.52, "volume_Å3_per_atom": 22.61, "magnetic_order": "antiferromagnetic", "kind_of_order_is_decided_in_this_method": true, "net_moment_μB_per_formula_unit": 0.0, "dimensions_of_bonding": 2, "is_polar": false, "nearest_neighbours_Å": {"Tc–F": 1.91, "Tc–Br": 2.4}, "neighbours": {"Tc": "3 F (1 at 1.91, 1 at 2.05 and 1 at 2.58 Å), 1 Tc at 2.16 Å and 2 Br at 2.40 and 2.56 Å [1 more Br at 3.43 Å]", "Br1": "2 Tc at 2.56 Å (86° apart)", "Br2": "1 Tc at 2.40 Å", "F1": "2 Tc at 2.05 Å (118° apart)", "F2": "2 Tc at 1.91 and 2.58 Å (112° apart)"}, "lowest_mixture_of_other_formulas": [{"formula": "TcBr4", "space_group": "Pbca", "share_of_atoms": 0.469, "formation_energy_eV_per_atom": -0.566, "structure_is_from": "the Materials Project"}, {"formula": "TcF4", "space_group": "Fdd2", "share_of_atoms": 0.469, "formation_energy_eV_per_atom": -2.39, "structure_is_from": "our own calculations"}, {"formula": "Tc", "share_of_atoms": 0.062}], "energy_above_that_mixture_meV_per_atom": 64, "lower_form_from_a_second_start": {"space_group": "P-1", "cell": {"a": 4.551, "b": 8.199, "c": 9.973, "alpha": 70.22, "beta": 86.12, "gamma": 87.65}, "sites": [["Tc", "2i", 0.0731, 0.0967, 0.306], ["Tc", "2i", 0.4119, 0.0948, 0.1437], ["Br", "2i", 0.1962, 0.3623, 0.3405], ["Br", "2i", 0.2458, 0.1457, 0.7081], ["Br", "2i", 0.2655, 0.3504, 0.9587], ["F", "2i", 0.2482, 0.942, 0.4728], ["F", "2i", 0.2554, 0.938, 0.0633], ["F", "2i", 0.262, 0.7685, 0.8137]]}}, "notes_on_the_results": {"notes": ["The crystal's relaxation began in space group P-1 with 16 atoms in the primitive cell, and ended within 0.03 Å of the higher symmetry of space group P2/c.", "Through its 2 Br and 3 F, Tc shares edges with 2 Tc.", "The strongest bonds, judged by their lengths, form layers, and the shortest contact between those is Br–Br at 3.48 Å.", "Started from a learned potential's guess instead, DFT relaxes the crystal into another form, with space group P-1 and 21.83 Å³ per atom, which is 8 meV per atom lower, and which the energy above the hull doesn't count. That form is antiferromagnetic, with moments of up to 0.82 μB within atomic spheres.", "Neighbours in that form: Tc1 and Tc2 have 3 F (2 at 1.91 to 2.05 and 1 at 2.50 to 2.56 Å), 1 Tc at 2.16 Å and 2 Br at 2.38 to 2.57 Å. Br1 and Br3 have 1 Tc at 2.38 to 2.41 Å. Br2 has 2 Tc at 2.56 and 2.57 Å (87° apart). F1 and F2 have 2 Tc (1 at 1.91 to 1.92 and 1 at 2.50 to 2.56 Å) (112° apart). F3 has 2 Tc at 2.05 Å (118° apart).", "In that form the strongest bonds, judged by their lengths, form layers, and the shortest contact between those is Br–F at 3.24 Å.", "The other values and the later notes are of the crystal, and not of that form.", "The band gap is indirect, from the zone-boundary point k = (0.5, 0, 0) to a point near k = (0.25, 0.17, 0.25). The least direct gap lies at the zone-boundary point k = (0.5, 0, 0). Here k is in the reciprocal axes of the conventional cell."]}, "run_times": {"relaxation_and_ground_state": ["The learned potential PET-MAD, first guess at the structure, which DFT may not use (16 atoms): 14 s on 4 vCPUs (Intel Xeon).", "r²SCAN+rVV10 single point, 68 runs (spin-polarised): from 3 s (16 atoms, 20 k-points, light settings) to 47 s (16 atoms, 128 k-points) on 16 vCPUs, summing to 13 min.", "r²SCAN+rVV10 single point, 2 runs (16 atoms, light settings): 12 s (20 k-points) and 17 s (32 k-points) on 4 vCPUs (Intel Xeon).", "r²SCAN+rVV10 relaxation (16 atoms, 60 k-points, spin-polarised, 15 steps): 6.5 min on 16 vCPUs (AMD EPYC).", "r²SCAN+rVV10 relaxation, 28 runs: from 7 s (16 atoms, 120 k-points, 2 steps) to 1.7 min (16 atoms, 60 k-points, spin-polarised, 13 steps) on 16 vCPUs, summing to 16 min.", "r²SCAN+rVV10 single point with band energies, 2 runs (16 atoms, 108 k-points, spin-polarised): 43 s (bands at 107 k-points) and 51 s (bands at 101 k-points) on 16 vCPUs (Intel Xeon).", "Together these used 9.9 vCPU-hours."]}}